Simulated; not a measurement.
{"formula": "Zn3Al2SeS5", "space_group": "R3", "property": "electronic permittivity and Born charges", "method": {"name": "HSE06 perturbation theory, with the ions held, on the structure from r²SCAN", "program": "dft", "known_error": "In our tests of HSE06 on 19 crystals without moments, the electronic permittivity was typically 2% from the measured one, and at worst 35% too low."}, "notes": ["The indices and the reflectance, at normal incidence, hold well below the gap and above the vibrations, and the polarisability is by Clausius and Mossotti's relation. A single permittivity is a mean over directions, and the single index and the reflectance follow from the mean electronic permittivity. The principal indices are listed lowest first, and the birefringence is their spread.", "Tensors have x along a and y in the plane of a and b, and a Born tensor is that of the atom at its site's listed position, with a row for each direction of the field. An element's sites are numbered in the structure's order.", "The structure's stability wasn't tested in HSE06.", "The remaining notes are on the crystal's structure and ground state.", "The gap in r²SCAN is typically 20 to 30% too narrow, by our tests."], "caution": "Some of these results are doubtful; see the notes after them.", "structure": {"cell": {"a": 6.637, "c": 18.379}, "sites": [["Zn", "9b", 0.0062, 0.3238, 0], ["Al", "3a", 0, 0, 0.165], ["Al", "3a", 0, 0, 0.5028], ["Se", "3a", 0, 0, 0.9435], ["S", "3a", 0, 0, 0.2894], ["S", "3a", 0, 0, 0.6277], ["S", "9b", 0.0244, 0.336, 0.1271]], "relaxed_in": "r²SCAN", "starting_structure": "a calculated one, made by putting other elements into a structure from the Materials Project or the Crystallography Open Database and relaxing it with the learned potential PET-OMat"}, "values": {"electronic_permittivity": 4.89, "refractive_index": 2.21, "principal_refractive_indices": [2.208, 2.208, 2.221], "birefringence": 0.013, "reflectance_below_the_gap": 0.142, "electronic_polarisability_Å3_per_formula_unit": 31.5, "electronic_permittivity_tensor": [[4.87, 0, 0], [0, 4.87, 0], [0, 0, 4.93]], "born_charges_e": [{"site": "Zn", "mean": 1.97, "tensor": [[1.96, -0.05, 0.2], [-0.05, 1.98, 0.04], [0.23, -0.15, 1.97]]}, {"site": "Al1", "mean": 2.62, "tensor": [[2.53, 0.37, 0], [-0.37, 2.53, 0], [0, 0, 2.8]]}, {"site": "Al2", "mean": 2.63, "tensor": [[2.59, -0.41, 0], [0.41, 2.59, 0], [0, 0, 2.7]]}, {"site": "Se", "mean": -1.55, "tensor": [[-1.81, -0.03, 0], [0.03, -1.81, 0], [0, 0, -1.04]]}, {"site": "S1", "mean": -2.08, "tensor": [[-1.98, 0.01, 0], [-0.01, -1.98, 0], [0, 0, -2.27]]}, {"site": "S2", "mean": -2.09, "tensor": [[-2.08, 0.01, 0], [-0.01, -2.08, 0], [0, 0, -2.1]]}, {"site": "S3", "mean": -1.82, "tensor": [[-1.07, 0.02, -0.25], [-0.02, -2.38, -0.12], [-0.36, -0.04, -2.0]]}]}, "ground_state": {"method": "r²SCAN", "program": "dft", "energy_above_hull_meV_per_atom": 28, "magnetic_order": "none"}, "notes_on_the_results": {"notes": ["Those differ slightly, which adds to the error of any difference between the runs, and can by itself fail a check.", "The field's k-mesh was a little too coarse. So HSE06's response is corrected by two thirds of the change that r²SCAN shows from that mesh to a converged one, since HSE06's electronic permittivity changed by about that share in our tests. Uncorrected, the mean electronic permittivity is 4.82."]}, "run_times": {"this_property": ["HSE06 single point (11 atoms, 25 k-points): 11 s on 16 vCPUs (AMD EPYC).", "HSE06 DFPT permittivity and Born charges with their ground state (11 atoms, 25 k-points): 8.1 min on 16 vCPUs (AMD EPYC).", "r²SCAN DFPT permittivity and Born charges with their ground state (11 atoms, 25 k-points): 72 s on 4 vCPUs (AMD EPYC).", "r²SCAN DFPT permittivity and Born charges with their ground state (11 atoms, 4×4×4 k-mesh, further k-points of its own for the field's response): 30 s on 16 vCPUs (AMD EPYC).", "Together these used 2.4 vCPU-hours."]}}